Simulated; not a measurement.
{"material": "amorphous Si₃₈Al₃₇Ca₂₅ oxide", "family": "silicate glasses and oxynitrides", "design": {"base": "Al", "second": "Si", "second_percent": 38, "third": "Ca", "third_percent": 25, "fourth": null, "fourth_percent": 0, "nitrogen": 0}, "nominal_atomic_percent": {"Al": 14.42, "Ca": 9.75, "O": 61.01, "Si": 14.81}, "method": "One cell of this glass, which learned potentials quenched from the melt and DFT then relaxed. One cell's values scatter about the glass's. Springs kept the hot anions from pairing. So fast a quench leaves more disorder than a real glass has, and the composition may really crystallise or unmix. VASP then calculated the cells in r²SCAN+rVV10 at one k-point, without spin. A learned potential proposes how the ions follow a strain or a field, and directions in which it slides are pinned. That can leave one cell's modulus a fifth too high. The moduli are Voigt's averages, an upper bound. Neighbours are counted within 1.32 times the cation's usual distance to its three nearest anions, and their means are over the cations. The mean bond length averages each kind of bond's median. The formation energy is from the elements' crystals and molecules, with no correction. The electrons' responses are plain r²SCAN's. The spectrum is of independent electrons on a finer mesh, with the empty bands raised by HSE06's shift. Tauc's line is fitted where α is 30,000 to 200,000 per cm, and no gap is given where it ends well below the cells' lowest transitions. The index is at 633 nm, from ε∞ in a finite field, with that spectrum's dispersion.", "check_against_measurements": {"summary": "Against measurements on dense films and bulk glasses of oxides and oxynitrides, this method's mean error, and its root-mean-square error in a change, were: density 1% low and 5% (45 cases); Young's modulus 18% low and 21% (29 cases); index 1% high and 3% (34 cases); dielectric constant κ 3% low and 37% (76 cases); Tauc gap 13% low and 23% (31 cases, and 1 with no value). Over amorphous materials of all sorts, they were 1% high and 2% for 50 bond lengths, and 1% high and 13% for 53 coordination numbers. No formation energy or thermal conductivity was compared.", "properties": {"density": {"bar": "met", "least_change_taken_as_resolved": "12%"}, "Young's modulus": {"bar": "missed, with an error in a change of 21% (23% among films), against a bar of 11% and 64% for predicting no change", "least_change_taken_as_resolved": "26%"}, "refractive index": {"bar": "missed, with an error in a change of 4.1% among films, against a bar of 3.5% and 19% for predicting no change", "least_change_taken_as_resolved": "7%"}, "dielectric constant κ": {"bar": "missed, with an error in a change of 37% (45% among films), against a bar of 15% and 90% for predicting no change", "least_change_taken_as_resolved": "45%"}, "Tauc gap": {"bar": "missed, with an error in a change of 23%, against a bar of 9% and 39% for predicting no change", "least_change_taken_as_resolved": "26%"}, "mean bond length": {"bar": "missed, with an error in a change of 2.7% among films, against a bar of 2% and 22% for predicting no change", "least_change_taken_as_resolved": "4%"}, "mean coordination number": {"bar": "missed, with an error in a change of 13% (15% among films), against a bar of 10% and 69% for predicting no change", "least_change_taken_as_resolved": "17%"}}}, "atoms_in_the_cell": {"Al": 14, "Ca": 10, "O": 61, "Si": 15}, "density_g_per_cm3": 2.751, "youngs_modulus_gpa": 77.887, "mean_coordination": 4.487, "mean_bond_length_angstrom": 1.933, "formation_energy_ev_per_atom": -3.175, "static_dielectric_constant": 7.707, "refractive_index": 1.613, "tauc_gap_ev": 6.099, "bulk_modulus_gpa": 51.573, "shear_modulus_gpa": 31.197, "electronic_dielectric_constant": 2.564, "hse06_gap_between_levels_at_gamma_ev": 5.539, "failures": [], "structure_from_the_learned_potential": {"cubic_cell_side_angstrom": 11.027, "positions_angstrom": {"Al": [[10.393, 6.135, 6.879], [10.585, 5.995, 3.671], [10.189, 3.385, 8.434], [1.679, 2.292, 5.192], [5.213, 1.751, 8.767], [5.882, 5.815, 6.752], [6.909, 1.532, 4.234], [9.816, 1.763, 10.991], [0.945, 7.494, 1.517], [0.375, 8.806, 7.887], [5.22, 3.943, 2.654], [2.199, 8.911, 10.134], [3.928, 0.774, 3.531], [10.766, 3.105, 2.795]], "Ca": [[8.717, 4.055, 5.482], [8.062, 8.619, 8.134], [8.331, 4.183, 1.29], [5.384, 9.981, 0.161], [1.592, 3.969, 10.783], [7.415, 4.183, 8.824], [9.341, 9.387, 2.839], [4.619, 3.193, 5.92], [3.312, 10.386, 6.653], [2.823, 6.837, 5.413]], "O": [[10.116, 7.634, 7.668], [9.854, 10.993, 5.611], [4.987, 3.478, 9.098], [5.266, 3.122, 1.106], [5.5, 0.332, 4.293], [1.255, 3.682, 2.039], [1.137, 5.818, 6.902], [4.413, 1.208, 7.358], [7.007, 9.325, 4.769], [2.045, 8.763, 8.423], [3.711, 8.219, 10.719], [7.65, 7.284, 1.763], [6.983, 1.818, 8.708], [1.573, 0.436, 1.897], [2.953, 5.021, 8.618], [1.934, 8.764, 2.137], [3.644, 4.665, 2.9], [6.521, 5.111, 2.444], [0.355, 10.18, 3.798], [4.913, 7.027, 1.738], [4.351, 5.487, 6.02], [6.084, 7.063, 4.08], [9.864, 2.133, 7.268], [9.507, 4.784, 7.611], [8.858, 8.096, 10.489], [10.517, 9.677, 9.183], [6.71, 7.41, 6.563], [0.795, 9.269, 6.223], [9.863, 6.116, 5.229], [2.869, 2.113, 0.263], [6.208, 7.65, 10.645], [7.731, 0.296, 3.247], [1.422, 0.678, 5.894], [10.545, 7.333, 2.525], [2.252, 3.443, 6.436], [2.938, 10.414, 3.898], [1.365, 5.722, 3.814], [6.105, 9.47, 2.229], [7.928, 1.762, 5.613], [4.417, 0.741, 1.844], [1.855, 5.989, 1.258], [9.448, 3.234, 10.014], [6.002, 2.946, 3.886], [2.363, 10.586, 10.585], [8.695, 0.624, 10.341], [0.175, 2.632, 4.397], [3.224, 2.124, 4.339], [8.404, 10.975, 7.661], [5.023, 1.058, 10.389], [9.753, 4.569, 3.035], [0.656, 8.095, 10.847], [4.483, 8.587, 5.648], [7.889, 5.619, 10.672], [5.611, 5.896, 8.501], [10.166, 9.893, 0.938], [0.84, 3.771, 8.645], [6.826, 4.375, 6.591], [4.322, 5.576, 10.68], [0.514, 1.58, 10.714], [6.763, 10.149, 9.365], [9.692, 2.337, 1.621]], "Si": [[0.374, 10.585, 5.403], [4.477, 4.988, 9.163], [9.011, 0.984, 6.554], [10.252, 9.048, 10.639], [7.708, 7.122, 0.109], [5.983, 8.148, 5.305], [1.814, 4.5, 7.56], [4.452, 1.829, 0.656], [4.727, 7.066, 0.139], [1.775, 0.829, 0.327], [6.29, 6.709, 2.541], [6.508, 10.264, 3.508], [2.112, 4.985, 2.555], [1.729, 10.157, 2.868], [7.692, 0.409, 9.116]]}}, "structure_relaxed_by_dft": {"cubic_cell_side_angstrom": 10.951, "positions_angstrom": {"Al": [[10.251, 6.036, 6.793], [10.485, 5.951, 3.604], [10.085, 3.306, 8.364], [1.653, 2.22, 5.212], [5.171, 1.746, 8.706], [5.705, 5.83, 6.763], [6.926, 1.555, 4.25], [9.754, 1.699, 10.902], [0.96, 7.427, 1.454], [0.372, 8.664, 7.786], [5.242, 3.955, 2.648], [2.21, 8.851, 10.009], [3.919, 0.776, 3.542], [10.68, 3.026, 2.797]], "Ca": [[8.384, 4.188, 5.274], [7.983, 8.557, 8.057], [8.233, 4.064, 1.239], [5.369, 9.909, 0.189], [1.55, 3.955, 10.723], [7.34, 4.174, 8.751], [9.287, 9.334, 2.753], [4.538, 3.221, 5.908], [3.31, 10.313, 6.688], [2.677, 6.939, 5.419]], "O": [[10.007, 7.511, 7.645], [9.801, 10.829, 5.557], [4.914, 3.457, 9.051], [5.348, 3.112, 1.109], [5.498, 0.388, 4.312], [1.239, 3.632, 2.052], [1.077, 5.782, 6.827], [4.373, 1.219, 7.295], [6.975, 9.294, 4.814], [2.058, 8.672, 8.297], [3.699, 8.156, 10.609], [7.639, 7.314, 1.772], [6.935, 1.821, 8.627], [1.61, 0.438, 1.847], [2.878, 5.022, 8.621], [1.97, 8.683, 2.06], [3.644, 4.613, 2.878], [6.521, 5.139, 2.426], [0.381, 10.072, 3.716], [4.874, 7.036, 1.769], [4.17, 5.531, 6.039], [6.079, 7.028, 4.099], [9.962, 1.928, 7.334], [9.363, 4.643, 7.45], [8.816, 8.091, 10.406], [10.485, 9.624, 9.043], [6.615, 7.369, 6.577], [0.783, 9.045, 6.089], [9.718, 6.127, 5.144], [2.898, 2.133, 0.252], [6.183, 7.59, 10.597], [7.721, 0.308, 3.257], [1.436, 0.573, 5.87], [10.474, 7.275, 2.441], [2.199, 3.376, 6.458], [2.961, 10.313, 3.845], [1.339, 5.693, 3.792], [6.063, 9.4, 2.281], [7.989, 1.82, 5.592], [4.431, 0.769, 1.864], [1.854, 5.917, 1.231], [9.325, 3.18, 9.947], [6.077, 3.007, 3.895], [2.384, 10.531, 10.442], [8.634, 0.559, 10.241], [0.169, 2.521, 4.382], [3.199, 2.109, 4.351], [8.292, 10.868, 7.556], [5.036, 1.052, 10.329], [9.66, 4.5, 3.007], [0.673, 8.038, 10.714], [4.433, 8.57, 5.63], [7.896, 5.594, 10.607], [5.517, 5.903, 8.511], [10.177, 9.888, 0.884], [0.763, 3.824, 8.622], [6.621, 4.378, 6.56], [4.29, 5.506, 10.697], [0.534, 1.594, 10.603], [6.664, 10.066, 9.269], [9.63, 2.257, 1.609]], "Si": [[0.393, 10.418, 5.329], [4.402, 4.963, 9.162], [9.023, 0.943, 6.509], [10.218, 9.024, 10.514], [7.696, 7.098, 0.122], [5.932, 8.123, 5.307], [1.768, 4.491, 7.528], [4.478, 1.844, 0.663], [4.7, 7.017, 0.166], [1.803, 0.846, 0.282], [6.273, 6.737, 2.544], [6.487, 10.217, 3.54], [2.105, 4.934, 2.553], [1.762, 10.072, 2.799], [7.617, 0.39, 9.018]]}}, "run_times": ["melt and quench on the learned potential PET-MAD-S 1.6, 6 runs (97 to 105 atoms): 4,331 to 4,930 s each on 4 vCPUs (AMD EPYC).", "r²SCAN+rVV10 relaxation in VASP, 6 runs (97 to 105 atoms): 235 to 1,511 s each on 16 vCPUs (AMD EPYC, Intel Xeon).", "r²SCAN response to a field in VASP, 4 runs (100 to 105 atoms): 984 to 1,825 s each on 16 vCPUs (AMD EPYC, Intel Xeon).", "r²SCAN+rVV10 force constants in VASP, 4 runs (100 to 105 atoms): 489 to 940 s each on 16 vCPUs (AMD EPYC, Intel Xeon).", "r²SCAN+rVV10 elastic constants in VASP, 6 runs (97 to 105 atoms): 611 to 1,204 s each on 16 vCPUs (AMD EPYC, Intel Xeon).", "HSE06 levels in VASP, 4 runs (100 to 105 atoms): 128 to 273 s each on 16 vCPUs (AMD EPYC, Intel Xeon).", "r²SCAN optical spectrum in VASP, 4 runs (100 to 105 atoms): 610 to 697 s each on 16 vCPUs (AMD EPYC, Intel Xeon).", "r²SCAN response to a field in VASP (again, by damped steps, as the Born charges had missed their sum rule) (105 atoms): 2,657 s on 16 vCPUs (AMD EPYC)."]}